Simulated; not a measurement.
{"formula": "BiZnInS4", "space_group": "Imma", "property": "lattice thermal conductivity", "of": {"temperature_K": 300}, "method": {"name": "the phonons' Boltzmann equation with three-phonon, four-phonon and isotope scattering, and wave-like tunnelling between branches, on forces from r²SCAN", "program": "The DFT code, phono3py 4.13 and FourPhonon 1.3, with our own scripts for the force constants", "known_error": "In our test of r²SCAN near 300 K on 7 crystals with such strongly damped phonons, it was typically a factor of 1.4 from the measured value, and mostly too low."}, "notes": ["The crystal is taken as perfectly ordered, and any mixing of its elements on one kind of site, as in a solid solution, would usually lower the conductivity, and greatly if their masses differ widely.", "The conductivity is a mean over directions, for the perfect lattice as it is at 0 K, whether or not that survives to this temperature.", "The force constants were fitted to the forces in 100 randomly displaced supercells, with Born charges found by perturbation theory with r²SCAN.", "The strongest bonds set the cubic forces' share, which says little of a loosely held atom.", "The carriers' medians are weighted by the heat that each mode carries, and that of the free path needn't be the product of the other two. These medians follow whichever modes still carry the heat, so more scattering can raise them.", "Branches are counted from the lowest at each wavevector.", "The phonons' mesh has 630 wavevectors, and a listed mode's share of the heat is that of all its equivalent wavevectors together. The modes nearest Γ also stand for the longer waves that the mesh misses, so their shares, and those of the lowest frequencies, depend on the mesh.", "Tunnelling between branches is in the conductivity, and is left out of the shares of the heat and of the medians.", "Wavevectors q are in the reciprocal axes of the conventional cell.", "The vibrations are calculated without spin–orbit coupling, which can shift them with such heavy atoms."], "caution": "Some of these results are doubtful; see the notes after them.", "values": {"conductivity_W_per_m_K": 2.6, "conductivity_by_axis_W_per_m_K": {"a": 2.9, "b": 2.4, "c": 2.6}, "isotopically_pure_conductivity_W_per_m_K": 2.6, "conductivity_in_100_nm_grains_W_per_m_K": 1.5, "conductivity_by_axis_within_one_100_nm_grain_W_per_m_K": {"a": 1.7, "b": 1.5, "c": 1.4}, "frequency_below_which_heat_is_carried_in_100_nm_grains_cm-1": {"50%": 40, "90%": 125}, "percent_of_heat_by_the_lowest_three_branches_in_100_nm_grains": 56, "lattice_thermal_diffusivity_mm2_per_s": 1.6, "isochoric_heat_capacity_MJ_per_m3_K": 1.66, "heat_carriers": {"median_free_path_nm": 80, "median_speed_km_per_s": 2.1, "median_lifetime_ps": 35, "percent_of_heat_capacity_that_carries_half_the_heat": 0.32}, "frequency_below_which_heat_is_carried_cm-1": {"50%": 27, "90%": 80}, "percent_of_heat_by_frequency_cm-1": {"0 to 20": 33, "20 to 40": 37, "40 to 60": 16, "60 to 80": 4, "80 to 100": 4, "100 to 120": 1, "120 to 140": 1, "over 140": 5}, "percent_of_heat_by_branch": {"1": 25, "2": 35, "3": 14, "4": 3, "5": 3, "6": 7, "7 to 42": 13}, "modes_that_carry_the_most_heat": [{"branch": 2, "at": "q = (1/9, 0, 0)", "equivalent_wavevectors": 2, "frequency_cm-1": 12, "speed_km_per_s": 2.4, "lifetime_ps": 300, "percent_of_heat": 4.1}, {"branch": 2, "at": "q = (0, 1/7, 0)", "equivalent_wavevectors": 2, "frequency_cm-1": 16, "speed_km_per_s": 2.5, "lifetime_ps": 180, "percent_of_heat": 3.9}, {"branch": 2, "at": "q = (0, 0, 1/5)", "equivalent_wavevectors": 2, "frequency_cm-1": 16, "speed_km_per_s": 2.5, "lifetime_ps": 180, "percent_of_heat": 3.8}, {"branch": 2, "at": "q = (1/9, 1/7, 0)", "equivalent_wavevectors": 4, "frequency_cm-1": 19, "speed_km_per_s": 2.3, "lifetime_ps": 130, "percent_of_heat": 3.7}, {"branch": 2, "at": "q = (1/9, 1/7, 1/5)", "equivalent_wavevectors": 8, "frequency_cm-1": 24, "speed_km_per_s": 2.3, "lifetime_ps": 69, "percent_of_heat": 3.5}, {"branch": 3, "at": "q = (1/9, 0, 0)", "equivalent_wavevectors": 2, "frequency_cm-1": 22, "speed_km_per_s": 4.3, "lifetime_ps": 73, "percent_of_heat": 3.4}, {"branch": 1, "at": "q = (1/9, 1/7, 0)", "equivalent_wavevectors": 4, "frequency_cm-1": 19, "speed_km_per_s": 2.4, "lifetime_ps": 100, "percent_of_heat": 3.2}, {"branch": 1, "at": "q = (0, 0, 1/5)", "equivalent_wavevectors": 2, "frequency_cm-1": 14, "speed_km_per_s": 2.2, "lifetime_ps": 160, "percent_of_heat": 2.7}], "heat_capacity_weighted_anharmonic_linewidth_percent_of_frequency": 4.2, "cubic_forces_at_classical_thermal_displacements_percent_of_harmonic": 20, "four_phonon_percent_of_heat_carrying_phonons_scattering": 10, "tunnelling_percent_of_conductivity": 10}, "structure": {"cell": {"a": 7.667, "b": 7.771, "c": 10.941}, "sites": [["Bi", "4c", 0.25, 0.25, 0.25], ["Zn", "4e", 0, 0.25, 0.6277], ["In", "4a", 0, 0, 0], ["S", "8h", 0, 0.0084, 0.7586], ["S", "8i", 0.2382, 0.25, 0.9949]], "relaxed_in": "r²SCAN", "starting_structure": "a calculated one from the Alexandria database"}, "ground_state": {"method": "r²SCAN", "program": "dft", "energy_above_hull_meV_per_atom": 71, "magnetic_order": "none"}, "notes_on_the_results": {"notes": ["The conductivity would be 11% higher without four-phonon scattering, and unchanged in the relaxation-time approximation.", "Our own correction for the longest sound waves, which phono3py's mesh samples poorly, gives 16% of the conductivity.", "The grains' walls are taken to scatter every phonon. The conductivity in grains includes 0.26 W/(m K) of tunnelling, which was calculated again with the walls' scattering added to the modes' widths. The values by axis within one grain include tunnelling.", "Tunnelling isn't calculated again for the mean values without four-phonon scattering and with one isotope of each element, but is held at 0.25 W/(m K).", "By the fitted force constants, the lowest optical mode at Γ is 32 cm⁻¹, with 75% of its kinetic energy on Bi and 18% on In; and the lowest mode of the waves that double the cell, at q = (0, 1/2, 1/2), is 29 cm⁻¹, with 86% of its kinetic energy on Bi and 10% on S. Under 40 cm⁻¹ the fit can be off by tens of cm⁻¹, and can hide a weak instability. A mode can be low because its atoms are heavy, so these shares needn't show which atom is held most loosely.", "At 300 K its phonons are strongly damped. Heat then also shifts their frequencies, which is left out, and can change the value by a third or more.", "A separate calculation of its harmonic spectrum, by frozen waves, found no imaginary mode at its own wavevectors.", "The remaining notes are on the crystal's structure and ground state.", "Spin–orbit coupling narrows the gap in r²SCAN little, if at all. In our tests on such compounds of Pb, Bi or Po, that gap was typically 20 to 30% narrower than HSE06's, which may itself be too wide."]}, "run_times": {"this_property": ["Drawing of randomly displaced supercells: 1 s on 4 vCPUs (AMD EPYC).", "r²SCAN single point, 104 runs: from 8 s (42 atoms, 9 k-points) to 64 s (70 atoms, 9 k-points) on 16 vCPUs, summing to 40 min.", "r²SCAN DFPT permittivity and Born charges with their ground state (14 atoms, 48 k-points, 5×5×5 k-mesh for the density and further k-points of its own for the field's response): 77 s on 16 vCPUs (AMD EPYC).", "phono3py and FourPhonon, phonon Boltzmann transport with three-phonon scattering and randomly sampled four-phonon processes, after a fit of force constants to given forces (14 atoms, 630 three-phonon q-points): 3.9 min on 16 vCPUs (Intel Xeon).", "Together these used 12 vCPU-hours."]}}